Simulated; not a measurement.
{"material": "amorphous SiO₂/largely crystalline HfO₂ with an oxide layer of 75% Ac and 25% Mg", "family": "dipole layers between amorphous silica and largely crystalline hafnia", "design": {"dopant": "Mg", "codopant": "Ac", "share": 75}, "added_cations_1e14_per_cm2": {"Ac": 5.44, "Mg": 1.81}, "method": "Learned potentials made this structure. NEP89 quenched the two films, and PET-MAD relaxed them, and then, with every mass set to 25 u, melted the middle of the stack at 5000 K, held it at 3200 K for 4.5 ps, cooled it to 1400 K in 9 ps and then to 100 K, and relaxed it. r²SCAN at 500 eV (PAW, Γ point, dipole correction) then relaxed it for up to 12 steps, towards 0.12 eV/Å. Atoms tagged 0 stayed where the potentials put them, and those tagged 2 moved as one body. The undoped stacks' and crystalline oxides' values were calculated beforehand in the DFT code, with the same PAW files. A threshold shift is the vacuum step of a blank, which is the same stack with a layer of HfO₂, less this stack's.", "check_against_measurements": "This method missed its check: for six elements, differences between mean shifts were 0.32 V off, where 0.25 was allowed and predicting no change gives 0.44. That supports a large change's direction, and not its size. The other quantities are unchecked. No measured shift was compared for Ac.", "limits": "There is no silicon channel, gate metal or fixed charge, and the layer was put at the interface by hand. The potentials have no explicit long-range electrostatics. PET-MAD's energies favour large dipoles more than r²SCAN's do, so it probably exaggerates differences between layers. The slab's free faces can set its gap. The melt's height is fixed by an assumed volume for each oxide, which the added thickness mostly repeats.", "note": "This is one small glass. Its step scatters from glass to glass by 0.6 to 1.2 V, depending on the layer, so only the mean of many is a prediction. A state's shares are as the DFT code divides it among the atoms, and another division would give other shares.", "zero_of_the_shifts": "The blank only adds HfO₂ to HfO₂, which should shift nothing, yet its vacuum step lies 0.26 ± 0.05 V from that of the stack with no layer, for an unknown cause. So the zero of these shifts is unsure by about that much, and those from the blank were mostly more negative than the measured ones.", "threshold_shift_of_all_cells_V": {"mean": -0.437, "standard_error": 0.076, "cells": 127, "mean_from_the_stack_with_no_layer": -0.168}, "r2SCAN": {"vacuum_step_hafnia_less_silica_eV": -0.879, "slab_gap_eV": 4.305, "highest_filled_state_shares": {"O": 0.96, "Si": 0.0, "Hf": 0.04, "Mg": 0.0, "Ac": 0.0}, "lowest_empty_state_shares": {"O": 0.56, "Si": 0.02, "Hf": 0.34, "Mg": 0.03, "Ac": 0.06}, "threshold_shift_V": -0.51, "largest_force_left_eV_per_angstrom": 0.08, "dopants": {"Ac": {"effective_coordination_number": 6.17, "oxygen_bond_angstrom": 2.557, "share_of_its_oxygens_on_Si": 0.35, "share_of_its_oxygens_on_Hf": 0.74}, "Mg": {"effective_coordination_number": 4.18, "oxygen_bond_angstrom": 1.99, "share_of_its_oxygens_on_Si": 0.88, "share_of_its_oxygens_on_Hf": 0.25}}, "Si_O_Si_bridges": 41, "oxygens_on_one_Si": 14, "O_O_bonds": 0}, "structure_from_the_learned_potentials": {"cell_angstrom": [10.5, 10.5, 29.0], "elements": "O O O Si O O Si Si O O O O O O Si O O Si Si O O O Si O O Si Si Si Si O O O Si Si O O O O O O O O O Si O Si O O O O O O Si Si Si O Si O Si O Si O O Si O Si Si O O O O O O O Hf O O O Hf O O O Hf O O O O Hf Hf Hf O Hf Hf Hf O Hf Hf O Hf O Hf Hf O O O Hf Hf O O O O O Hf O O O Hf O O O Hf Hf O Hf O Hf Hf O O O O O O O O O Hf O O O O O O O O Mg O Ac Ac O Ac O O O O O Ac O O O Ac Mg Ac", "tags": "0010101110110011100001100000111101010111100011001100110001111111000011002121222112111212221121211121112122122111121222122221211111122211222212121111111111111111111", "positions_angstrom": [[1.993, 1.491, 8.678], [4.124, 2.274, 7.281], [9.868, 10.436, 12.333], [9.264, 4.665, 5.757], [8.848, 9.183, 10.104], [5.684, 2.677, 5.25], [4.55, 9.832, 9.317], [3.864, 3.944, 11.063], [2.088, 7.66, 14.32], [8.797, 4.752, 7.311], [6.471, 3.205, 10.738], [0.855, 5.856, 9.686], [2.145, 7.383, 7.741], [10.11, 0.345, 8.433], [6.39, 4.85, 10.412], [9.305, 7.872, 12.446], [3.622, 3.277, 9.609], [0.971, 0.713, 7.67], [4.201, 2.12, 5.675], [4.209, 0.537, 5.313], [8.827, 8.846, 5.766], [2.374, 1.496, 12.356], [8.663, 10.4, 9.042], [0.707, 1.694, 6.388], [6.186, 9.282, 5.746], [2.077, 8.446, 6.508], [9.853, 7.606, 6.076], [4.667, 9.713, 6.134], [3.385, 0.487, 11.718], [2.418, 7.046, 11.452], [2.337, 4.453, 11.408], [6.695, 4.835, 8.811], [0.854, 7.152, 8.706], [1.385, 5.749, 11.227], [7.365, 2.613, 7.38], [7.371, 5.747, 11.263], [4.688, 10.034, 7.722], [3.59, 8.536, 9.553], [0.024, 8.763, 15.25], [0.963, 8.406, 9.79], [2.614, 9.464, 11.809], [10.065, 7.369, 7.702], [2.804, 2.816, 5.102], [7.881, 3.848, 8.298], [3.834, 0.551, 10.138], [7.916, 2.471, 10.649], [1.689, 9.894, 7.113], [1.978, 3.761, 7.379], [0.431, 5.591, 12.488], [7.39, 9.552, 12.355], [3.549, 8.567, 5.833], [7.71, 10.076, 7.77], [2.362, 8.444, 10.561], [1.588, 8.404, 15.686], [2.926, 2.761, 8.248], [8.186, 3.61, 5.083], [1.425, 3.113, 5.994], [5.844, 9.471, 10.251], [7.871, 3.002, 13.636], [6.825, 4.244, 13.702], [5.838, 9.46, 11.898], [8.458, 2.527, 12.175], [4.834, 0.149, 12.452], [8.955, 9.284, 11.734], [9.304, 6.249, 5.34], [7.235, 2.443, 5.758], [7.643, 9.903, 6.159], [7.726, 0.898, 5.467], [8.767, 3.361, 9.576], [4.321, 3.259, 12.46], [0.268, 4.088, 5.423], [0.856, 7.983, 5.525], [8.287, 4.762, 23.864], [7.441, 8.624, 19.355], [1.742, 3.009, 23.488], [5.79, 3.65, 16.268], [8.284, 1.263, 23.86], [0.271, 10.01, 22.103], [9.657, 8.26, 22.389], [2.425, 9.708, 16.127], [7.001, 1.841, 14.397], [0.269, 3.012, 22.101], [8.845, 7.887, 16.432], [2.382, 8.199, 19.378], [7.506, 3.858, 18.245], [2.994, 10.017, 21.905], [9.238, 6.538, 14.993], [1.743, 10.01, 23.49], [1.743, 6.509, 23.484], [6.994, 6.51, 23.492], [5.272, 8.097, 12.609], [0.638, 7.441, 18.777], [4.409, 8.262, 22.386], [3.327, 10.042, 19.573], [3.037, 8.262, 23.856], [6.339, 10.049, 20.002], [8.136, 6.738, 19.805], [9.843, 7.864, 20.265], [6.99, 3.01, 23.489], [0.939, 4.712, 15.594], [8.512, 2.953, 19.738], [2.576, 1.22, 16.462], [0.594, 1.261, 23.916], [6.201, 6.179, 19.31], [3.037, 4.76, 23.854], [9.657, 1.26, 22.389], [10.198, 0.618, 18.422], [5.846, 8.264, 23.917], [5.519, 3.009, 22.098], [4.204, 6.026, 17.571], [7.145, 1.25, 19.347], [1.85, 0.723, 18.499], [5.016, 3.209, 14.427], [2.996, 6.512, 21.9], [1.794, 5.623, 18.775], [5.522, 6.512, 22.102], [4.404, 1.26, 22.389], [0.596, 4.763, 23.914], [7.162, 6.457, 16.433], [8.245, 10.011, 21.905], [6.992, 10.01, 23.488], [9.655, 4.761, 22.389], [8.287, 8.26, 23.862], [6.113, 5.237, 17.489], [0.596, 8.258, 23.915], [3.916, 6.572, 19.539], [2.558, 5.091, 16.614], [8.954, 1.177, 17.008], [1.06, 1.614, 15.371], [9.642, 1.187, 20.24], [4.312, 1.078, 20.343], [8.244, 6.51, 21.906], [0.272, 6.51, 22.095], [5.845, 4.76, 23.913], [4.671, 8.47, 20.286], [9.171, 4.819, 20.275], [4.408, 4.76, 22.384], [5.843, 1.26, 23.915], [2.99, 3.006, 21.901], [3.036, 1.262, 23.864], [4.022, 4.768, 20.254], [8.241, 3.014, 21.904], [9.308, 6.546, 18.048], [5.523, 10.011, 22.096], [2.689, 3.202, 17.347], [0.127, 7.13, 13.716], [7.925, 1.008, 9.997], [9.42, 0.382, 14.594], [1.363, 3.346, 13.569], [1.524, 7.209, 16.797], [9.386, 4.333, 16.59], [10.221, 2.908, 18.538], [7.781, 9.382, 15.786], [4.955, 10.174, 18.337], [3.509, 4.46, 14.89], [4.839, 5.217, 10.778], [6.473, 1.142, 16.912], [10.217, 9.134, 17.866], [4.232, 1.585, 15.402], [9.28, 3.174, 14.42], [2.015, 3.359, 19.702], [3.4, 7.964, 13.012], [7.315, 6.69, 13.341]]}, "structure_after_r2SCAN": {"cell_angstrom": [10.5, 10.5, 29.0], "elements": "O O O Si O O Si Si O O O O O O Si O O Si Si O O O Si O O Si Si Si Si O O O Si Si O O O O O O O O O Si O Si O O O O O O Si Si Si O Si O Si O Si O O Si O Si Si O O O O O O O Hf O O O Hf O O O Hf O O O O Hf Hf Hf O Hf Hf Hf O Hf Hf O Hf O Hf Hf O O O Hf Hf O O O O O Hf O O O Hf O O O Hf Hf O Hf O Hf Hf O O O O O O O O O Hf O O O O O O O O Mg O Ac Ac O Ac O O O O O Ac O O O Ac Mg Ac", "tags": "0010101110110011100001100000111101010111100011001100110001111111000011002121222112111212221121211121112122122111121222122221211111122211222212121111111111111111111", "positions_angstrom": [[1.993, 1.491, 8.678], [4.124, 2.274, 7.281], [9.951, 10.362, 12.165], [9.264, 4.665, 5.757], [8.851, 9.089, 10.029], [5.684, 2.677, 5.25], [4.584, 9.788, 9.309], [3.912, 3.914, 11.042], [2.172, 7.514, 14.271], [8.797, 4.752, 7.311], [6.507, 3.175, 10.697], [0.858, 5.841, 9.659], [2.145, 7.383, 7.741], [10.11, 0.345, 8.433], [6.424, 4.831, 10.414], [9.379, 7.82, 12.434], [3.662, 3.258, 9.583], [0.971, 0.713, 7.67], [4.201, 2.12, 5.675], [4.209, 0.537, 5.313], [8.827, 8.846, 5.766], [2.449, 1.444, 12.31], [8.675, 10.359, 9.037], [0.707, 1.694, 6.388], [6.186, 9.282, 5.746], [2.077, 8.446, 6.508], [9.853, 7.606, 6.076], [4.667, 9.713, 6.134], [3.467, 0.436, 11.697], [2.436, 7.006, 11.411], [2.383, 4.428, 11.35], [6.703, 4.835, 8.805], [0.854, 7.152, 8.706], [1.412, 5.706, 11.192], [7.365, 2.613, 7.38], [7.421, 5.713, 11.25], [4.688, 10.034, 7.722], [3.612, 8.5, 9.53], [0.138, 8.61, 15.252], [0.985, 8.402, 9.786], [2.695, 9.413, 11.801], [10.065, 7.369, 7.702], [2.804, 2.816, 5.102], [7.881, 3.848, 8.298], [3.877, 0.515, 10.11], [7.945, 2.429, 10.602], [1.689, 9.894, 7.113], [1.978, 3.761, 7.379], [0.462, 5.522, 12.445], [7.463, 9.471, 12.3], [3.549, 8.567, 5.833], [7.71, 10.076, 7.77], [2.393, 8.418, 10.551], [1.706, 8.247, 15.655], [2.926, 2.761, 8.248], [8.186, 3.61, 5.083], [1.425, 3.113, 5.994], [5.884, 9.409, 10.216], [7.96, 2.868, 13.569], [6.932, 4.122, 13.676], [5.906, 9.401, 11.864], [8.538, 2.467, 12.092], [4.927, 0.113, 12.409], [9.016, 9.19, 11.655], [9.304, 6.249, 5.34], [7.235, 2.443, 5.758], [7.643, 9.903, 6.159], [7.726, 0.898, 5.467], [8.793, 3.324, 9.534], [4.367, 3.217, 12.425], [0.268, 4.088, 5.423], [0.856, 7.983, 5.525], [8.422, 4.47, 23.772], [7.578, 8.323, 19.232], [1.878, 2.717, 23.396], [5.958, 3.423, 16.209], [8.42, 0.97, 23.768], [0.406, 9.718, 22.011], [9.793, 7.967, 22.297], [2.574, 9.536, 16.082], [7.1, 1.665, 14.265], [0.404, 2.719, 22.009], [8.941, 7.72, 16.425], [2.483, 7.977, 19.358], [7.614, 3.658, 18.237], [3.129, 9.725, 21.813], [9.314, 6.408, 14.956], [1.878, 9.718, 23.398], [1.879, 6.216, 23.392], [7.129, 6.218, 23.4], [5.327, 8.049, 12.574], [0.772, 7.199, 18.721], [4.544, 7.97, 22.294], [3.486, 9.773, 19.414], [3.173, 7.97, 23.764], [6.484, 9.756, 19.896], [8.275, 6.428, 19.71], [9.955, 7.582, 20.205], [7.125, 2.717, 23.397], [1.038, 4.572, 15.57], [8.634, 2.68, 19.642], [2.686, 1.072, 16.357], [0.73, 0.969, 23.824], [6.327, 5.907, 19.282], [3.173, 4.467, 23.762], [9.792, 0.968, 22.297], [10.34, 0.392, 18.317], [5.981, 7.972, 23.825], [5.654, 2.717, 22.006], [4.33, 5.845, 17.51], [7.298, 0.948, 19.241], [1.99, 0.514, 18.408], [5.126, 3.075, 14.386], [3.131, 6.22, 21.808], [1.972, 5.41, 18.727], [5.657, 6.22, 22.01], [4.54, 0.967, 22.297], [0.732, 4.471, 23.822], [7.272, 6.246, 16.447], [8.38, 9.718, 21.813], [7.128, 9.718, 23.396], [9.79, 4.468, 22.297], [8.423, 7.968, 23.77], [6.204, 5.012, 17.455], [0.732, 7.965, 23.823], [4.012, 6.299, 19.488], [2.662, 4.927, 16.575], [9.084, 0.903, 16.897], [1.186, 1.449, 15.265], [9.815, 0.913, 20.155], [4.48, 0.758, 20.254], [8.379, 6.218, 21.814], [0.407, 6.217, 22.003], [5.98, 4.468, 23.821], [4.806, 8.19, 20.193], [9.341, 4.53, 20.208], [4.544, 4.468, 22.292], [5.978, 0.967, 23.823], [3.126, 2.714, 21.809], [3.171, 0.97, 23.772], [4.169, 4.484, 20.173], [8.376, 2.722, 21.812], [9.468, 6.292, 17.979], [5.659, 9.719, 22.004], [2.806, 3.012, 17.269], [0.195, 7.037, 13.697], [7.931, 0.958, 9.977], [9.544, 0.221, 14.47], [1.438, 3.292, 13.506], [1.682, 7.046, 16.762], [9.431, 4.14, 16.503], [10.308, 2.648, 18.432], [7.855, 9.15, 15.679], [5.115, 9.876, 18.223], [3.664, 4.364, 14.873], [4.872, 5.194, 10.764], [6.597, 0.843, 16.753], [10.334, 8.896, 17.844], [4.331, 1.432, 15.303], [9.384, 2.981, 14.342], [2.104, 3.084, 19.614], [3.465, 7.879, 12.973], [7.365, 6.648, 13.363]]}, "run_times": ["melt and quench of 2 cells with the learned potential PET-MAD, 64 runs (163 atoms): 2,132 to 4,833 s each on 4 vCPUs (AMD EPYC, Intel Xeon).", "r²SCAN relaxation, 127 runs (163 atoms): 269 to 2,180 s each on 16 vCPUs (AMD EPYC, Intel Xeon).", "HSE06 single point, 4 runs (163 atoms): 701 to 1,604 s each on 16 vCPUs (AMD EPYC, Intel Xeon)."]}